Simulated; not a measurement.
{"formula": "Ca2Co3As4", "space_group": "P-4m2", "property": "Bader charges", "method": {"name": "r²SCAN, with Bader's analysis of the density", "program": "our DFT code", "known_error": "In our tests on over 100 crystals, our DFT code's and VASP's mean charges of an element differed by 0.01 e in the median, and by about 0.3 e at most, in perchlorates, where our DFT code's match a calculation with all the electrons."}, "notes": ["Sites are numbered by element in the order of the structure's list, and are given only where an element's atoms differ by 0.05 e or more.", "A Bader charge is not an oxidation state: in a salt it's usually smaller, and in an alloy it also counts how the atoms share the space.", "Our own script averages the atoms' charges, and gives any maximum of the density on a bond between two like atoms of a non-metal or metalloid to those atoms.", "Electrons between the atoms, as in an electride, count as an atom's unless the density has a maximum there.", "The remaining notes are on the crystal's structure and ground state.", "r²SCAN puts the magnetic metals Cr, Fe and Co too low in energy beside many of their compounds, so one that has been made can seem unstable, most of all where that element is among its competing phases.", "r²SCAN can give a metal moments that are too large, or that the real one lacks, and can choose the wrong order."], "structure": {"cell": {"a": 4.003, "c": 9.813}, "sites": [["Ca", "2g", 0, 0.5, 0.2594], ["Co", "1a", 0, 0, 0], ["Co", "1b", 0.5, 0.5, 0], ["Co", "1c", 0.5, 0.5, 0.5], ["As", "2g", 0, 0.5, 0.6075], ["As", "2g", 0, 0.5, 0.8812]], "relaxed_in": "r²SCAN", "starting_structure": "a calculated one, made by putting other elements into a structure from the Materials Project or the Crystallography Open Database and relaxing it with the learned potential PET-OMat"}, "values": {"mean_charges_e": {"Ca": 1.41, "Co": -0.03, "As": -0.68}, "charges_of_unlike_sites_e": {"Co1": 0.01, "Co2": 0.01, "Co3": -0.11}, "mean_basin_volumes_Å3": {"Ca": 13.2, "Co": 13.4, "As": 22.6}}, "ground_state": {"method": "r²SCAN", "program": "our DFT code", "energy_above_hull_meV_per_atom": 56, "magnetic_order": "ferromagnetic"}, "run_times": {"this_property": ["Our DFT code, r²SCAN single point with Bader charges (9 atoms, 576 k-points, spin-polarised): 1.9 min on 4 vCPUs (AMD EPYC)."]}}